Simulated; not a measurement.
{"material": "amorphous SiO₂/largely crystalline HfO₂ with an oxide layer of 75% Ga and 25% W", "family": "dipole layers between amorphous silica and largely crystalline hafnia", "design": {"dopant": "W", "codopant": "Ga", "share": 75}, "added_cations_1e14_per_cm2": {"Ga": 5.44, "W": 1.81}, "method": "Learned potentials made this structure. NEP89 quenched the two films, and PET-MAD relaxed them, and then, with every mass set to 25 u, melted the middle of the stack at 5000 K, held it at 3200 K for 4.5 ps, cooled it to 1400 K in 9 ps and then to 100 K, and relaxed it. r²SCAN at 500 eV (PAW, Γ point, dipole correction) then relaxed it for up to 12 steps, towards 0.12 eV/Å. Atoms tagged 0 stayed where the potentials put them, and those tagged 2 moved as one body. The undoped stacks' and crystalline oxides' values were calculated beforehand in the DFT code, with the same PAW files. A threshold shift is the vacuum step of a blank, which is the same stack with a layer of HfO₂, less this stack's.", "check_against_measurements": "This method missed its check: for six elements, differences between mean shifts were 0.32 V off, where 0.25 was allowed and predicting no change gives 0.44. That supports a large change's direction, and not its size. The other quantities are unchecked. No measured shift was compared for Ga. No measured shift was compared for W.", "limits": "There is no silicon channel, gate metal or fixed charge, and the layer was put at the interface by hand. The potentials have no explicit long-range electrostatics. PET-MAD's energies favour large dipoles more than r²SCAN's do, so it probably exaggerates differences between layers. The slab's free faces can set its gap. The melt's height is fixed by an assumed volume for each oxide, which the added thickness mostly repeats.", "note": "This is one small glass. Its step scatters from glass to glass by 0.6 to 1.2 V, depending on the layer, so only the mean of many is a prediction. A state's shares are as the DFT code divides it among the atoms, and another division would give other shares.", "zero_of_the_shifts": "The blank only adds HfO₂ to HfO₂, which should shift nothing, yet its vacuum step lies 0.26 ± 0.05 V from that of the stack with no layer, for an unknown cause. So the zero of these shifts is unsure by about that much, and those from the blank were mostly more negative than the measured ones.", "threshold_shift_of_all_cells_V": {"mean": 0.185, "standard_error": 0.071, "cells": 127, "mean_from_the_stack_with_no_layer": 0.453}, "r2SCAN": {"vacuum_step_hafnia_less_silica_eV": -1.481, "slab_gap_eV": 2.709, "highest_filled_state_shares": {"Si": 0.0, "O": 0.95, "Hf": 0.05, "Ga": 0.0, "W": 0.0}, "lowest_empty_state_shares": {"Si": 0.0, "O": 0.38, "Hf": 0.03, "Ga": 0.01, "W": 0.57}, "threshold_shift_V": -0.436, "largest_force_left_eV_per_angstrom": 0.081, "dopants": {"Ga": {"effective_coordination_number": 3.87, "oxygen_bond_angstrom": 1.85, "share_of_its_oxygens_on_Si": 0.3, "share_of_its_oxygens_on_Hf": 0.6}, "W": {"effective_coordination_number": 4.91, "oxygen_bond_angstrom": 1.864, "share_of_its_oxygens_on_Si": 0.1, "share_of_its_oxygens_on_Hf": 0.7}}, "Si_O_Si_bridges": 44, "oxygens_on_one_Si": 8, "O_O_bonds": 0}, "structure_from_the_learned_potentials": {"cell_angstrom": [10.5, 10.5, 29.0], "elements": "Si Si O O Si O Si O O O O O Si O O O Si O O O O Si O O Si O O O O O Si O O O O O O Si O O Si O O O Si O O O O O O Si O Si O O O Si O Si Si O Si Si Si Si Si O Si O Si O O O O Hf O Hf O O Hf O O Hf Hf Hf O Hf Hf O Hf O O O O O O O O Hf Hf O O O Hf Hf O Hf O O O O O Hf O O Hf Hf O O O Hf O O O O O Hf O O O Hf Hf O O O O Hf Hf Hf O O O O O Ga O W W Ga O O O O O O O O O O Ga Ga Ga O O Ga O", "tags": "11101100101010010100111100111001100011101110011100100000011110100000011022212222111112112111122221212221221222112112221111211121112221221121212111111111111111111111111", "positions_angstrom": [[3.044, 5.244, 13.206], [2.456, 4.216, 10.504], [9.409, 7.904, 9.863], [8.092, 8.083, 7.719], [0.236, 2.857, 9.064], [3.176, 6.69, 13.878], [3.524, 4.917, 7.744], [3.116, 3.634, 6.8], [1.986, 9.09, 10.242], [4.098, 6.416, 5.252], [4.615, 4.76, 13.001], [0.769, 2.7, 5.823], [1.219, 9.164, 11.675], [2.774, 8.664, 6.222], [2.64, 6.227, 7.385], [7.557, 1.494, 9.726], [5.498, 5.743, 5.884], [0.911, 4.067, 9.956], [1.29, 6.825, 5.296], [4.812, 10.078, 5.816], [4.552, 8.514, 10.163], [6.195, 4.57, 12.732], [2.41, 5.281, 11.702], [3.649, 0.43, 10.701], [6.309, 0.128, 6.01], [5.06, 5.32, 7.391], [5.444, 8.174, 12.666], [6.674, 7.136, 10.484], [3.403, 4.717, 9.309], [6.863, 2.955, 7.454], [2.055, 2.389, 6.779], [5.105, 2.066, 9.144], [7.106, 5.748, 13.485], [10.346, 6.828, 7.638], [1.585, 2.335, 8.337], [8.13, 5.674, 8.732], [0.145, 10.378, 11.675], [7.088, 0.816, 11.125], [5.725, 1.606, 11.62], [6.619, 6.899, 5.828], [9.986, 1.353, 11.683], [10.096, 1.869, 10.15], [7.591, 8.007, 14.823], [3.594, 10.123, 8.251], [2.75, 7.057, 5.991], [8.877, 5.958, 11.343], [6.648, 4.614, 11.127], [6.725, 9.766, 10.919], [6.418, 1.572, 5.251], [9.166, 7.465, 5.396], [8.394, 1.023, 12.087], [3.431, 10.082, 6.645], [10.021, 4.987, 5.886], [7.791, 7.989, 6.111], [2.642, 0.963, 6.281], [6.151, 4.342, 5.277], [6.517, 0.387, 7.595], [5.858, 8.393, 11.127], [0.499, 7.703, 11.881], [3.445, 9.623, 9.787], [4.429, 1.823, 10.604], [9.66, 3.036, 7.806], [7.536, 5.771, 10.375], [9.029, 7.041, 8.558], [10.364, 6.546, 6.026], [6.956, 3.012, 5.82], [6.589, 1.735, 8.481], [8.534, 3.008, 5.424], [9.867, 3.431, 6.232], [3.306, 2.907, 11.036], [9.463, 7.49, 11.429], [7.341, 9.453, 5.558], [6.002, 7.391, 23.743], [8.394, 9.14, 21.735], [3.194, 0.39, 23.69], [6.259, 1.694, 14.639], [5.673, 2.141, 21.932], [9.811, 0.387, 22.221], [6.001, 0.391, 23.743], [3.144, 9.142, 21.733], [0.184, 7.474, 17.317], [10.183, 5.386, 17.799], [4.269, 3.72, 20.061], [2.98, 1.974, 19.6], [8.878, 3.58, 16.604], [7.145, 9.14, 23.32], [1.491, 8.048, 18.67], [8.616, 2.195, 19.556], [4.56, 7.391, 22.216], [2.164, 5.546, 19.1], [2.811, 9.148, 19.638], [9.911, 9.436, 17.643], [3.854, 9.373, 17.786], [5.673, 5.64, 21.931], [3.144, 2.142, 21.734], [0.752, 0.387, 23.746], [3.144, 5.644, 21.734], [9.582, 10.385, 14.891], [8.442, 3.891, 23.695], [8.538, 5.663, 19.448], [1.897, 5.638, 23.321], [6.001, 3.892, 23.745], [0.422, 9.139, 21.933], [5.364, 7.832, 15.962], [7.146, 5.64, 23.321], [1.897, 2.138, 23.321], [0.014, 2.61, 15.684], [7.146, 2.139, 23.321], [0.752, 3.888, 23.749], [3.192, 3.89, 23.689], [9.578, 7.398, 20.128], [4.205, 7.567, 20.146], [8.394, 2.142, 21.737], [6.511, 7.186, 17.593], [1.854, 0.342, 19.715], [3.194, 7.391, 23.692], [9.809, 7.388, 22.221], [4.56, 3.891, 22.217], [4.418, 0.292, 20.068], [9.392, 1.847, 17.725], [6.598, 6.078, 19.245], [3.993, 5.654, 19.553], [0.422, 5.638, 21.934], [7.506, 5.634, 16.293], [1.515, 2.812, 18.651], [8.016, 3.909, 18.433], [0.421, 2.139, 21.936], [5.61, 0.195, 18.455], [1.916, 0.462, 16.221], [2.062, 4.283, 14.082], [0.753, 7.388, 23.746], [1.898, 9.137, 23.32], [9.809, 3.888, 22.222], [1.945, 7.818, 16.061], [8.443, 7.391, 23.696], [8.443, 0.389, 23.694], [6.895, 1.405, 19.183], [8.766, 9.083, 19.38], [4.561, 0.392, 22.218], [10.408, 0.645, 16.45], [5.672, 9.141, 21.93], [9.424, 0.361, 20.056], [8.394, 5.642, 21.736], [9.822, 3.993, 20.115], [2.087, 9.4, 13.002], [2.442, 8.252, 14.29], [8.591, 8.357, 12.462], [8.324, 6.258, 14.822], [3.729, 0.556, 16.102], [5.697, 8.727, 14.369], [4.504, 6.373, 17.708], [6.615, 3.203, 13.45], [4.175, 1.815, 14.904], [5.667, 0.355, 16.386], [9.353, 4.642, 14.658], [6.733, 10.335, 13.98], [7.448, 2.496, 15.915], [9.872, 7.083, 15.363], [0.079, 2.419, 12.704], [8.553, 7.292, 17.962], [0.44, 3.491, 14.106], [8.434, 9.508, 13.838], [0.819, 4.413, 18.932], [6.809, 9.027, 18.624], [3.932, 1.484, 17.768], [3.655, 7.755, 16.813], [3.858, 9.538, 14.962]]}, "structure_after_r2SCAN": {"cell_angstrom": [10.5, 10.5, 29.0], "elements": "Si Si O O Si O Si O O O O O Si O O O Si O O O O Si O O Si O O O O O Si O O O O O O Si O O Si O O O Si O O O O O O Si O Si O O O Si O Si Si O Si Si Si Si Si O Si O Si O O O O Hf O Hf O O Hf O O Hf Hf Hf O Hf Hf O Hf O O O O O O O O Hf Hf O O O Hf Hf O Hf O O O O O Hf O O Hf Hf O O O Hf O O O O O Hf O O O Hf Hf O O O O Hf Hf Hf O O O O O Ga O W W Ga O O O O O O O O O O Ga Ga Ga O O Ga O", "tags": "11101100101010010100111100111001100011101110011100100000011110100000011022212222111112112111122221212221221222112112221111211121112221221121212111111111111111111111111", "positions_angstrom": [[3.222, 5.075, 13.165], [2.475, 4.123, 10.5], [9.446, 7.883, 9.858], [8.092, 8.083, 7.719], [0.232, 2.813, 9.064], [3.403, 6.506, 13.856], [3.524, 4.917, 7.744], [3.116, 3.634, 6.8], [2.054, 8.974, 10.186], [4.098, 6.416, 5.252], [4.772, 4.57, 12.927], [0.769, 2.7, 5.823], [1.305, 9.026, 11.624], [2.774, 8.664, 6.222], [2.64, 6.227, 7.385], [7.582, 1.477, 9.702], [5.498, 5.743, 5.884], [0.905, 3.983, 10.016], [1.29, 6.825, 5.296], [4.812, 10.078, 5.816], [4.639, 8.457, 10.074], [6.354, 4.416, 12.669], [2.509, 5.184, 11.704], [3.701, 0.33, 10.713], [6.309, 0.128, 6.01], [5.06, 5.32, 7.391], [5.5, 8.093, 12.586], [6.735, 7.042, 10.482], [3.386, 4.66, 9.297], [6.863, 2.955, 7.454], [2.055, 2.389, 6.779], [5.121, 2.035, 9.17], [7.257, 5.594, 13.425], [10.346, 6.828, 7.638], [1.585, 2.335, 8.337], [8.13, 5.674, 8.732], [0.21, 10.222, 11.639], [7.158, 0.736, 11.08], [5.779, 1.479, 11.622], [6.619, 6.899, 5.828], [10.071, 1.21, 11.619], [10.148, 1.727, 10.085], [7.815, 7.795, 14.799], [3.594, 10.123, 8.251], [2.75, 7.057, 5.991], [8.979, 5.848, 11.27], [6.762, 4.488, 11.063], [6.819, 9.684, 10.854], [6.418, 1.572, 5.251], [9.166, 7.465, 5.396], [8.476, 0.94, 12.026], [3.431, 10.082, 6.645], [10.021, 4.987, 5.886], [7.791, 7.989, 6.111], [2.642, 0.963, 6.281], [6.151, 4.342, 5.277], [6.517, 0.387, 7.595], [5.93, 8.324, 11.056], [0.606, 7.555, 11.821], [3.501, 9.552, 9.758], [4.465, 1.732, 10.624], [9.66, 3.036, 7.806], [7.602, 5.69, 10.351], [9.029, 7.041, 8.558], [10.364, 6.546, 6.026], [6.956, 3.012, 5.82], [6.589, 1.735, 8.481], [8.534, 3.008, 5.424], [9.867, 3.431, 6.232], [3.322, 2.808, 11.023], [9.567, 7.371, 11.383], [7.341, 9.453, 5.558], [6.304, 7.135, 23.583], [8.697, 8.884, 21.576], [3.497, 0.134, 23.53], [6.472, 1.504, 14.501], [5.975, 1.885, 21.772], [10.114, 0.131, 22.061], [6.304, 0.135, 23.583], [3.447, 8.886, 21.573], [0.458, 7.245, 17.188], [10.439, 5.149, 17.665], [4.564, 3.459, 19.905], [3.256, 1.73, 19.456], [9.105, 3.344, 16.479], [7.448, 8.884, 23.16], [1.801, 7.773, 18.538], [8.889, 1.947, 19.421], [4.862, 7.135, 22.056], [2.485, 5.255, 18.874], [3.11, 8.895, 19.488], [10.205, 9.194, 17.527], [4.117, 9.154, 17.625], [5.975, 5.384, 21.771], [3.446, 1.886, 21.574], [1.055, 0.131, 23.586], [3.446, 5.388, 21.574], [9.839, 10.181, 14.802], [8.745, 3.635, 23.535], [8.807, 5.421, 19.291], [2.2, 5.382, 23.161], [6.304, 3.636, 23.585], [0.725, 8.883, 21.773], [5.591, 7.621, 15.841], [7.449, 5.384, 23.161], [2.2, 1.882, 23.161], [0.253, 2.392, 15.579], [7.449, 1.883, 23.161], [1.054, 3.632, 23.589], [3.495, 3.634, 23.529], [9.867, 7.155, 19.968], [4.499, 7.304, 19.988], [8.696, 1.886, 21.577], [6.773, 6.969, 17.442], [2.156, 0.084, 19.581], [3.496, 7.135, 23.532], [10.112, 7.132, 22.061], [4.863, 3.635, 22.057], [4.718, 0.036, 19.915], [9.62, 1.602, 17.583], [6.864, 5.832, 19.077], [4.301, 5.393, 19.383], [0.724, 5.382, 21.774], [7.74, 5.386, 16.185], [1.771, 2.542, 18.522], [8.268, 3.661, 18.309], [0.724, 1.883, 21.776], [5.901, -0.034, 18.301], [2.177, 0.266, 16.118], [2.27, 4.089, 14.042], [1.056, 7.132, 23.586], [2.201, 8.881, 23.16], [10.112, 3.632, 22.062], [2.172, 7.648, 15.944], [8.745, 7.135, 23.536], [8.746, 0.133, 23.534], [7.161, 1.182, 19.037], [9.029, 8.835, 19.245], [4.864, 0.136, 22.058], [10.675, 0.422, 16.353], [5.975, 8.885, 21.77], [9.701, 0.112, 19.905], [8.696, 5.386, 21.576], [10.109, 3.745, 19.956], [2.209, 9.243, 12.927], [2.678, 8.093, 14.172], [8.695, 8.193, 12.437], [8.547, 6.039, 14.723], [3.98, 0.343, 15.988], [5.906, 8.544, 14.276], [4.772, 6.135, 17.545], [6.815, 3.053, 13.363], [4.406, 1.625, 14.804], [5.922, 0.13, 16.235], [9.565, 4.43, 14.518], [6.957, 10.132, 13.89], [7.679, 2.276, 15.771], [10.105, 6.858, 15.252], [0.236, 2.252, 12.617], [8.812, 7.061, 17.824], [0.653, 3.295, 14.014], [8.638, 9.3, 13.837], [1.102, 4.162, 18.76], [7.081, 8.804, 18.475], [4.214, 1.27, 17.643], [3.889, 7.512, 16.679], [4.084, 9.349, 14.821]]}, "run_times": ["melt and quench of 2 cells with the learned potential PET-MAD, 64 runs (167 atoms): 2,090 to 6,713 s each on 4 vCPUs (AMD EPYC, Intel Xeon).", "r²SCAN relaxation, 127 runs (167 atoms): 114 to 1,337 s each on 16 vCPUs (AMD EPYC, Intel Xeon).", "HSE06 single point, 4 runs (167 atoms): 432 to 1,443 s each on 16 vCPUs (AMD EPYC, Intel Xeon)."]}